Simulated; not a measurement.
{"material": "amorphous SiO₂/largely crystalline HfO₂ with an oxide layer of 50% Al and 50% Ra", "family": "dipole layers between amorphous silica and largely crystalline hafnia", "design": {"dopant": "Ra", "codopant": "Al", "share": 50}, "added_cations_1e14_per_cm2": {"Al": 3.63, "Ra": 3.63}, "method": "Learned potentials made this structure. NEP89 quenched the two films, and PET-MAD relaxed them, and then, with every mass set to 25 u, melted the middle of the stack at 5000 K, held it at 3200 K for 4.5 ps, cooled it to 1400 K in 9 ps and then to 100 K, and relaxed it. r²SCAN at 500 eV (PAW, Γ point, dipole correction) then relaxed it for up to 12 steps, towards 0.12 eV/Å. Atoms tagged 0 stayed where the potentials put them, and those tagged 2 moved as one body. The undoped stacks' and crystalline oxides' values were calculated beforehand in the DFT code, with the same PAW files. A threshold shift is the vacuum step of a blank, which is the same stack with a layer of HfO₂, less this stack's.", "check_against_measurements": "This method missed its check: for six elements, differences between mean shifts were 0.32 V off, where 0.25 was allowed and predicting no change gives 0.44. That supports a large change's direction, and not its size. The other quantities are unchecked. Measured with Al alone, in other stacks: +40 mV for each 10¹⁴/cm² (Suarez-Segovia et al., IEEE Electron Device Letters), and +0.12 V for 0.56 nm of its oxide (Zheng et al., IEEE Transactions on Electron Devices, 2022). No measured shift was compared for Ra.", "limits": "There is no silicon channel, gate metal or fixed charge, and the layer was put at the interface by hand. The potentials have no explicit long-range electrostatics. PET-MAD's energies favour large dipoles more than r²SCAN's do, so it probably exaggerates differences between layers. The slab's free faces can set its gap. The melt's height is fixed by an assumed volume for each oxide, which the added thickness mostly repeats.", "note": "This is one small glass. Its step scatters from glass to glass by 0.6 to 1.2 V, depending on the layer, so only the mean of many is a prediction. A state's shares are as the DFT code divides it among the atoms, and another division would give other shares.", "zero_of_the_shifts": "The blank only adds HfO₂ to HfO₂, which should shift nothing, yet its vacuum step lies 0.26 ± 0.05 V from that of the stack with no layer, for an unknown cause. So the zero of these shifts is unsure by about that much, and those from the blank were mostly more negative than the measured ones.", "threshold_shift_of_all_cells_V": {"mean": -0.494, "standard_error": 0.077, "cells": 127, "mean_from_the_stack_with_no_layer": -0.227}, "r2SCAN": {"vacuum_step_hafnia_less_silica_eV": 0.568, "slab_gap_eV": 3.389, "highest_filled_state_shares": {"O": 0.95, "Si": 0.0, "Hf": 0.05, "Ra": 0.0, "Al": 0.0}, "lowest_empty_state_shares": {"O": 0.61, "Si": 0.38, "Hf": 0.0, "Ra": 0.01, "Al": 0.01}, "threshold_shift_V": -1.834, "largest_force_left_eV_per_angstrom": 0.05, "dopants": {"Al": {"effective_coordination_number": 3.84, "oxygen_bond_angstrom": 1.781, "share_of_its_oxygens_on_Si": 0.43, "share_of_its_oxygens_on_Hf": 0.43}, "Ra": {"effective_coordination_number": 6.73, "oxygen_bond_angstrom": 2.859, "share_of_its_oxygens_on_Si": 0.26, "share_of_its_oxygens_on_Hf": 0.65}}, "Si_O_Si_bridges": 45, "oxygens_on_one_Si": 6, "O_O_bonds": 0}, "structure_from_the_learned_potentials": {"cell_angstrom": [10.5, 10.5, 29.0], "elements": "O O Si O O O O O O Si Si O Si Si Si O O O Si O O O Si O O O Si Si O O Si O O O Si O Si O O Si O O O O O Si O Si O Si Si O O Si Si Si O O O O O Si O O O O Si Si O O O O Hf O O Hf Hf O O Hf O O O Hf O O O O O O O O O Hf O O O Hf Hf O O Hf O Hf O O Hf O Hf O Hf O O O Hf O Hf Hf O O O O O Hf Hf O Hf Hf Hf Hf O O O O O O Hf O O O O Hf O O Ra O O Al Al Ra O O O O Ra Al O O Ra O Al O", "tags": "011110111000001011111011111000010110111000100010011000110110111011010101211221211111222112112222112221111222212121111222221121121111112211222222111111111111111111", "positions_angstrom": [[4.499, 5.243, 7.951], [1.949, 2.663, 9.698], [6.967, 2.927, 12.498], [7.553, 8.469, 13.231], [5.89, 9.482, 11.118], [5.368, 9.921, 7.78], [9.614, 4.916, 10.804], [8.328, 10.283, 11.517], [10.232, 7.106, 9.52], [0.792, 3.009, 8.601], [7.914, 2.068, 6.327], [8.447, 5.785, 8.46], [2.76, 0.124, 5.587], [0.438, 2.083, 5.816], [8.995, 6.147, 9.942], [2.792, 8.955, 5.173], [1.094, 6.482, 11.643], [7.959, 6.81, 11.045], [1.186, 7.194, 10.194], [5.658, 7.115, 12.196], [1.355, 8.81, 10.421], [0.823, 3.657, 5.432], [5.055, 8.142, 11.098], [6.353, 1.036, 9.786], [10.122, 5.818, 13.812], [8.06, 2.94, 11.268], [1.895, 2.296, 11.285], [3.788, 9.513, 7.974], [1.086, 4.467, 7.882], [6.609, 2.054, 5.322], [2.963, 7.455, 6.004], [4.853, 7.33, 9.719], [4.731, 3.863, 5.696], [6.444, 1.351, 12.415], [3.967, 5.976, 9.324], [4.02, 1.155, 5.168], [4.1, 4.42, 12.068], [3.541, 8.58, 11.784], [9.979, 8.349, 12.603], [8.201, 5.135, 7.003], [9.337, 1.757, 5.574], [6.716, 5.608, 6.434], [9.13, 10.456, 14.127], [8.079, 3.522, 7.031], [2.84, 0.066, 7.206], [6.01, 0.874, 8.196], [4.165, 4.919, 10.526], [5.057, 2.26, 5.854], [9.622, 5.495, 6.233], [9.58, 3.306, 10.868], [6.814, 0.316, 11.178], [3.342, 8.028, 7.481], [1.396, 0.926, 5.126], [5.08, 5.308, 6.422], [2.601, 9.712, 10.836], [0.348, 7.028, 12.989], [7.493, 1.018, 7.517], [2.215, 0.654, 11.491], [5.609, 3.838, 12.409], [1.676, 6.366, 6.021], [2.407, 6.488, 9.401], [7.272, 7.019, 12.533], [9.867, 2.847, 9.35], [4.261, 6.503, 5.623], [3.557, 9.849, 9.559], [1.626, 7.538, 13.84], [0.707, 5.04, 6.37], [8.818, 9.483, 12.912], [0.707, 1.94, 7.398], [2.998, 3.166, 12.104], [5.08, 1.998, 7.467], [7.494, 5.922, 13.695], [9.078, 4.704, 22.335], [5.616, 10.248, 20.197], [9.091, 10.232, 20.223], [3.827, 2.117, 23.44], [7.327, 2.118, 23.442], [2.042, 2.23, 19.936], [5.576, 6.066, 23.815], [2.086, 8.986, 18.448], [2.021, 10.219, 20.162], [5.588, 7.481, 19.926], [2.07, 7.468, 19.883], [9.075, 8.928, 18.649], [0.323, 8.84, 22.059], [9.079, 3.262, 23.864], [3.826, 8.839, 22.056], [3.81, 4.956, 18.204], [7.864, 3.286, 13.796], [3.83, 6.118, 21.856], [5.339, 3.376, 16.328], [3.834, 10.211, 18.355], [7.321, 8.838, 22.057], [9.071, 9.952, 22.342], [7.324, 6.12, 21.856], [9.072, 0.818, 23.814], [0.421, 5.009, 18.206], [0.335, 6.359, 19.744], [5.574, 9.956, 22.345], [7.331, 3.589, 22.048], [2.076, 3.259, 23.858], [0.274, 1.146, 19.712], [5.601, 2.247, 19.874], [5.605, 3.684, 18.414], [9.049, 4.969, 20.022], [0.327, 6.12, 21.855], [5.579, 4.706, 22.333], [5.575, 0.821, 23.821], [0.323, 7.363, 23.445], [9.078, 2.297, 19.868], [3.825, 7.364, 23.445], [7.437, 10.292, 18.236], [9.071, 8.508, 23.869], [5.583, 4.959, 20.163], [9.056, 3.791, 18.225], [0.275, 2.498, 18.031], [7.303, 6.342, 19.721], [0.325, 2.116, 23.439], [2.074, 6.064, 23.811], [3.829, 3.588, 22.046], [2.075, 0.817, 23.812], [0.323, 0.869, 21.855], [7.385, 7.768, 18.108], [7.372, 1.182, 19.728], [7.321, 7.363, 23.446], [0.213, 10.277, 18.177], [2.049, 3.64, 18.493], [2.074, 9.951, 22.34], [5.588, 9.014, 18.524], [3.832, 6.346, 19.704], [2.227, 9.304, 16.415], [7.189, 5.056, 18.127], [2.28, 3.376, 16.31], [4.114, 8.226, 14.594], [3.832, 0.869, 21.857], [2.074, 8.507, 23.868], [3.828, 1.085, 19.778], [9.073, 7.505, 20.053], [7.322, 0.869, 21.858], [0.327, 3.589, 22.044], [5.572, 8.51, 23.874], [2.078, 4.703, 22.333], [9.075, 6.066, 23.813], [5.577, 3.264, 23.86], [0.771, 0.984, 15.593], [3.642, 5.631, 13.068], [0.252, 7.743, 18.102], [3.878, 9.586, 15.802], [8.71, 4.766, 14.422], [5.891, 6.535, 15.928], [0.34, 2.667, 11.767], [3.857, 7.699, 18.093], [7.386, 2.51, 18.024], [3.792, 2.375, 18.134], [1.417, 6.011, 16.023], [3.818, 2.49, 16.315], [5.511, 9.303, 16.488], [2.072, 4.95, 20.177], [6.916, 1.042, 15.666], [9.079, 4.334, 16.083], [3.307, 7.386, 13.334], [3.846, 0.903, 15.519]]}, "structure_after_r2SCAN": {"cell_angstrom": [10.5, 10.5, 29.0], "elements": "O O Si O O O O O O Si Si O Si Si Si O O O Si O O O Si O O O Si Si O O Si O O O Si O Si O O Si O O O O O Si O Si O Si Si O O Si Si Si O O O O O Si O O O O Si Si O O O O Hf O O Hf Hf O O Hf O O O Hf O O O O O O O O O Hf O O O Hf Hf O O Hf O Hf O O Hf O Hf O Hf O O O Hf O Hf Hf O O O O O Hf Hf O Hf Hf Hf Hf O O O O O O Hf O O O O Hf O O Ra O O Al Al Ra O O O O Ra Al O O Ra O Al O", "tags": "011110111000001011111011111000010110111000100010011000110110111011010101211221211111222112112222112221111222212121111222221121121111112211222222111111111111111111", "positions_angstrom": [[4.499, 5.243, 7.951], [1.95, 2.625, 9.668], [6.953, 2.853, 12.438], [7.553, 8.391, 13.131], [5.839, 9.444, 11.089], [5.368, 9.921, 7.78], [9.608, 4.87, 10.782], [8.309, 10.187, 11.399], [10.22, 7.068, 9.498], [0.792, 3.009, 8.601], [7.914, 2.068, 6.327], [8.447, 5.785, 8.46], [2.76, 0.124, 5.587], [0.438, 2.083, 5.816], [8.989, 6.113, 9.943], [2.792, 8.955, 5.173], [1.149, 6.402, 11.554], [7.916, 6.74, 10.997], [1.186, 7.157, 10.135], [5.631, 7.028, 12.134], [1.348, 8.773, 10.332], [0.823, 3.657, 5.432], [5.029, 8.091, 11.09], [6.328, 1.012, 9.775], [10.077, 5.706, 13.638], [8.03, 2.88, 11.187], [1.868, 2.234, 11.25], [3.788, 9.513, 7.974], [1.086, 4.467, 7.882], [6.609, 2.054, 5.322], [2.963, 7.455, 6.004], [4.83, 7.304, 9.691], [4.731, 3.863, 5.696], [6.448, 1.272, 12.381], [3.947, 5.956, 9.315], [4.02, 1.155, 5.168], [4.076, 4.334, 12.019], [3.497, 8.502, 11.727], [9.96, 8.222, 12.418], [8.201, 5.135, 7.003], [9.337, 1.757, 5.574], [6.716, 5.608, 6.434], [9.196, 10.327, 13.97], [8.079, 3.522, 7.031], [2.84, 0.066, 7.206], [6.01, 0.874, 8.196], [4.114, 4.869, 10.484], [5.057, 2.26, 5.854], [9.622, 5.495, 6.233], [9.555, 3.26, 10.836], [6.8, 0.248, 11.145], [3.342, 8.028, 7.481], [1.396, 0.926, 5.126], [5.08, 5.308, 6.422], [2.584, 9.656, 10.808], [0.327, 6.923, 12.88], [7.493, 1.018, 7.517], [2.18, 0.598, 11.445], [5.585, 3.743, 12.304], [1.676, 6.366, 6.021], [2.394, 6.465, 9.31], [7.235, 6.932, 12.498], [9.856, 2.837, 9.309], [4.261, 6.503, 5.623], [3.548, 9.845, 9.544], [1.566, 7.454, 13.756], [0.707, 5.04, 6.37], [8.83, 9.367, 12.778], [0.707, 1.94, 7.398], [2.986, 3.08, 12.056], [5.08, 1.998, 7.467], [7.458, 5.823, 13.629], [9.128, 4.405, 22.106], [5.678, 9.959, 19.972], [9.14, 9.944, 20.002], [3.876, 1.818, 23.212], [7.376, 1.819, 23.214], [2.095, 1.929, 19.704], [5.625, 5.767, 23.587], [2.136, 8.678, 18.244], [2.071, 9.922, 19.942], [5.638, 7.184, 19.72], [2.123, 7.163, 19.669], [9.124, 8.625, 18.446], [0.372, 8.542, 21.83], [9.129, 2.963, 23.636], [3.876, 8.541, 21.827], [3.866, 4.675, 17.958], [7.856, 3.214, 13.71], [3.88, 5.819, 21.628], [5.367, 3.116, 16.093], [3.885, 9.915, 18.142], [7.37, 8.54, 21.829], [9.12, 9.654, 22.113], [7.374, 5.821, 21.628], [9.121, 0.519, 23.586], [0.48, 4.698, 18.036], [0.386, 6.068, 19.532], [5.624, 9.657, 22.116], [7.38, 3.291, 21.82], [2.125, 2.96, 23.63], [0.322, 0.852, 19.489], [5.655, 1.951, 19.64], [5.666, 3.386, 18.184], [9.088, 4.683, 19.802], [0.376, 5.821, 21.627], [5.628, 4.407, 22.105], [5.624, 0.522, 23.592], [0.373, 7.064, 23.216], [9.132, 2.013, 19.658], [3.874, 7.065, 23.216], [7.505, 10.007, 18.014], [9.12, 8.209, 23.641], [5.621, 4.657, 19.935], [9.113, 3.532, 18.03], [0.314, 2.196, 17.817], [7.349, 6.056, 19.5], [0.374, 1.818, 23.21], [2.124, 5.765, 23.583], [3.878, 3.289, 21.818], [2.124, 0.518, 23.583], [0.372, 0.57, 21.627], [7.439, 7.473, 17.914], [7.433, 0.894, 19.502], [7.37, 7.065, 23.217], [0.269, 9.968, 17.972], [2.101, 3.34, 18.264], [2.124, 9.652, 22.111], [5.659, 8.721, 18.316], [3.885, 6.036, 19.482], [2.282, 8.991, 16.244], [7.221, 4.77, 17.916], [2.324, 3.097, 16.101], [4.14, 8.04, 14.449], [3.882, 0.57, 21.629], [2.124, 8.208, 23.639], [3.881, 0.793, 19.554], [9.125, 7.216, 19.854], [7.371, 0.571, 21.63], [0.376, 3.29, 21.816], [5.621, 8.212, 23.645], [2.128, 4.404, 22.105], [9.124, 5.767, 23.585], [5.627, 2.965, 23.631], [0.86, 0.65, 15.522], [3.605, 5.518, 13.023], [0.294, 7.429, 17.893], [3.932, 9.35, 15.675], [8.7, 4.684, 14.326], [5.696, 6.189, 15.846], [0.317, 2.611, 11.708], [3.921, 7.394, 17.884], [7.451, 2.23, 17.804], [3.848, 2.078, 17.908], [1.35, 5.732, 15.856], [3.855, 2.222, 16.098], [5.569, 9.036, 16.308], [2.148, 4.647, 19.955], [6.93, 0.76, 15.51], [9.18, 4.262, 15.943], [3.232, 7.257, 13.272], [3.88, 0.633, 15.331]]}, "run_times": ["melt and quench of 2 cells with the learned potential PET-MAD, 64 runs (162 atoms): 1,942 to 4,843 s each on 4 vCPUs (AMD EPYC, Intel Xeon).", "r²SCAN relaxation, 128 runs (162 atoms): 213 to 3,487 s each on 16 vCPUs (AMD EPYC, Intel Xeon).", "HSE06 single point, 4 runs (162 atoms): 489 to 642 s each on 16 vCPUs (AMD EPYC)."]}